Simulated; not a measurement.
{"title": "The resistivity that dilute Cl adds to ZrSi2", "method": "Plane-wave PAW DFT in our DFT code, at 570 eV with a Fermi–Dirac smearing of 0.1 eV. In a small cell of 72 sites, r²SCAN relaxed each defect from one or more shaken starts with no symmetry, and the lowest end was searched for lower electronic and magnetic states in each functional but LAK, which is run without spin, and only where r²SCAN finds no moment. A moment that gains under 0.01 eV is dropped. That form, and up to two within 0.2 eV of it, were then relaxed with their symmetry held in a large cell of 216 sites at the crystal's own lattice, which chose between them. The resistivity is that of a lone defect in the infinite metal, to all orders in the large cell's self-consistent potential (on 3×3×3 k-points), and is averaged over its equivalent sites and orientations. One at.% is one defect for each 100 of the crystal's atoms. At the Zr site, a separate search in that small cell began with the guest in holes beside the empty site, or in the place of an unlike neighbour that had moved onto it. A few of its lowest new ends were further starts, and were ranked in the large cell too. One is taken if it's lower by about 0.02 eV or more. At the Zr site, a lower form of another sort, with the guest well off that site or a host atom off its own, is given separately, as a pair. Its gain is from the final runs, while the energies of the next lowest ends are the relaxations', so the two can differ. PBEsol, RPBE and LAK take the same structure, scaled to their own volume of the crystal. It's the cold, dilute limit, with no phonons, clusters or Kondo effect, and with no spin–orbit coupling unless that is named.", "our tests": "In our r²SCAN tests on about ten symmetric defects in six good metals, a denser mesh or a smearing of 0.04 eV changed the resistivity by at most 2%, and a cell of half the size by at most 4% (or 5% for one very weak scatterer). On 28 impurities' places, about twice as many fresh starts of the same kinds found nothing lower by more than about 0.01 eV, but other kinds of start often did. The functionals' spread is no bound on the error. Every guest between the sites also had a separate search, which began with it in a host atom's place. That found a lower form for about one in twelve, all in compounds, and their records give that form or tell of it. About half of all the guests between the sites also had a wider search in VASP, which led to a form lower than ours for about 4% of them, so some of the rest probably have one too. Where H, B, C, N, O, F, P, S, Cl or Ar stands for a host atom, it was also searched from farther off that site. That found a lower form or pair at about one site in five, as their records say. Other guests had that search only in a few roomy hosts. About 600 of the searched sites also had a wider search in VASP, which led to a still lower form or pair at about 4% of them, so some of the rest probably have one too.", "lab check": "This method passed its lab check on elemental metals. The main method differed from the measured residual resistivities of 67 solutes and vacancies, in 12 elemental metals, by 30% on average, where our limit for passing is 35%. The 6 vacancies were off by a factor of 1.6 on average (5 too high), and the 12 solutes in cobalt by a factor of 1.6 on average (11 too low). The worst was a magnetic solute, too low by a factor of 4.9 in r²SCAN, but within a quarter in three other functionals. The main method differed from 6 less certain values, among them Ru's only two, by a factor of 2.3 on average. We found no measurement for Rh, Ir or a compound.", "host": {"formula": "ZrSi2", "structure": "C49", "space group": "Cmcm (63)", "a, b and c in r²SCAN, Å": [3.689, 14.871, 3.665]}, "defects": [{"defect": "Cl begun between the sites, with a host atom displaced", "the added resistivity in the dilute limit, in µΩ·cm per at.%, as a mean over directions": {"r²SCAN": 67.1, "PBEsol": 60.3, "RPBE": 62.6, "LAK": 70.7}, "the methods' range, as % of their mean": 16, "that resistivity along each axis, in r²SCAN": {"a": 45.0, "b": 129.0, "c": 27.5}, "that resistivity from the small cell, in r²SCAN": {"relaxed": 67.7}, "the relaxed defect, in r²SCAN": {"nearest atoms' distances from it, Å (and those of their sites in the perfect crystal)": ["1 Zr at 2.44 (2.24)", "1 Si at 2.59 (0.64)", "1 Zr at 2.59 (2.59)", "2 Si at 2.73 (2.52)", "2 Si at 3.03 (2.99)"], "largest move of a host atom, Å": 2.08, "swelling of the crystal at a fixed number of sites, Å³, from the stress": 24.3, "Bader charge, e": -0.8, "host atoms' median Bader charges, e": {"Zr": 1.43}}, "search": {"starts": 5, "of which ended in this form": 2, "next lowest ends, in r²SCAN": [{"eV higher, in the large cell": 0.01, "nearest atoms": {"Zr": 2, "Si": 3}, "shortest distance, Å": 2.44}, {"eV higher, in the small cell": 0.37, "nearest atoms": {"Zr": 4, "Si": 6}, "shortest distance, Å": 2.57}]}, "doubts": ["Some of these results are doubtful; see the notes after them."], "notes_on_the_results": {"doubts": ["A host atom has moved 2.08 Å from its site, so the name says only how the defect began, and the method is less reliable for it.", "Another form lies within 0.04 eV, and may be the real one."]}}, {"defect": "Cl bound to a vacancy on the Zr site", "the added resistivity in the dilute limit, in µΩ·cm per at.%, as a mean over directions": {"r²SCAN": 91.3, "PBEsol": 85.9, "RPBE": 86.5, "LAK": 93.5}, "the methods' range, as % of their mean": 9, "that resistivity along each axis, in r²SCAN": {"a": 71.0, "b": 144.0, "c": 58.6}, "that resistivity from the small cell, in r²SCAN": {"relaxed": 107.0, "with the host's atoms left on their sites": 108.0}, "the relaxed defect, in r²SCAN": {"nearest atoms' distances from it, Å (and those of their sites in the perfect crystal)": ["1 Si at 2.15 (1.64)", "2 Si at 2.62 (2.49)"], "largest move of a host atom, Å": 0.53, "distance from the site's middle, Å": 1.27, "swelling of the crystal at a fixed number of sites, Å³, from the stress": 11.3, "Bader charge, e": -0.87, "host atoms' median Bader charges, e": {"Zr": 1.44}}, "search": {"starts": 3, "of which ended in this form": 2, "next lowest ends, in r²SCAN": [{"eV higher, in the large cell": -0.02, "nearest atoms": {"Si": 3, "Zr": 1}, "shortest distance, Å": 2.15}]}, "doubts": ["Some of these results are doubtful; see the notes after them."], "notes_on_the_results": {"doubts": ["The small cell's value is 17% higher, so the large one's may not have converged.", "In r²SCAN it's only metastable, since the same atoms are 0.31 eV lower as a pair: Cl on one of Si's sites, near Si on the Zr site.", "Another form lies within 0.04 eV, and may be the real one."]}}, {"defect": "Cl on the Si site 4c (number 1)", "the added resistivity in the dilute limit, in µΩ·cm per at.%, as a mean over directions": {"r²SCAN": 26.1, "PBEsol": 23.9, "RPBE": 25.6, "LAK": 28.7}, "the methods' range, as % of their mean": 18, "that resistivity along each axis, in r²SCAN": {"a": 17.9, "b": 44.9, "c": 15.4}, "that resistivity from the small cell, in r²SCAN": {"relaxed": 25.4, "with the host's atoms left on their sites": 24.6}, "the relaxed defect, in r²SCAN": {"nearest atoms' distances from it, Å (and those of their sites in the perfect crystal)": ["4 Zr at 2.63 (2.62)", "2 Si at 2.89 (2.72)", "2 Si at 3.16 (3.07)", "2 Si at 3.16 (3.09)"], "largest move of a host atom, Å": 0.19, "distance from the site's middle, Å": 0.48, "swelling of the crystal at a fixed number of sites, Å³, from the stress": 6.8, "Bader charge, e": -0.87, "host atoms' median Bader charges, e": {"Zr": 1.43}}, "search": {"starts": 2, "of which ended in this form": 2}}, {"defect": "Cl on the Si site 4c (number 2)", "the added resistivity in the dilute limit, in µΩ·cm per at.%, as a mean over directions": {"r²SCAN": 51.5, "PBEsol": 45.7, "RPBE": 49.5, "LAK": 54.3}, "the methods' range, as % of their mean": 17, "that resistivity along each axis, in r²SCAN": {"a": 23.5, "b": 117.0, "c": 14.6}, "that resistivity from the small cell, in r²SCAN": {"relaxed": 54.6, "with the host's atoms left on their sites": 57.0}, "the relaxed defect, in r²SCAN": {"nearest atoms' distances from it, Å (and those of their sites in the perfect crystal)": ["4 Si at 2.81 (2.60)", "2 Zr at 2.81 (2.81)", "2 Zr at 2.86 (2.83)", "2 Si at 3.45 (3.47)", "2 Si at 3.47 (3.48)"], "largest move of a host atom, Å": 0.21, "swelling of the crystal at a fixed number of sites, Å³, from the stress": 9.3, "Bader charge, e": -0.75, "host atoms' median Bader charges, e": {"Zr": 1.44}}, "search": {"starts": 2, "of which ended in this form": 2}}], "lower pairs": [{"defect": "Cl on one of Si's sites, near Si on the Zr site", "the added resistivity in the dilute limit, in µΩ·cm per at.%, as a mean over directions": {"r²SCAN": 111.0, "PBEsol": 103.0, "RPBE": 107.0, "LAK": 113.0}, "the methods' range, as % of their mean": 9, "its energy less that of Cl bound to a vacancy on the Zr site, which has the same atoms, eV": {"r²SCAN": -0.31, "PBEsol": -0.21, "RPBE": -0.32}, "that resistivity along each axis, in r²SCAN": {"a": 77.6, "b": 198.0, "c": 57.7}, "that resistivity from the small cell, in r²SCAN": {"relaxed": 114.0}, "the relaxed defect, in r²SCAN": {"nearest atoms' distances from it, Å (and those of their sites in the perfect crystal)": ["2 Zr at 2.72 (2.71)", "2 Si at 2.75 (2.52)", "1 Zr at 2.85 (2.87)", "2 Si at 2.88 (2.69)", "1 Si at 3.09 (0.20)", "1 Si at 3.30 (3.27)"], "largest move of a host atom, Å": 2.9, "distance from the site's middle, Å": 3.03, "its distance from the nearest site, which is Si's, Å": 0.2, "host atoms that moved over 1 Å": ["Si by 2.90 Å, to 0.77 Å from the nearest site, which is Zr's"], "swelling of the crystal at a fixed number of sites, Å³, from the stress": 11.4, "Bader charge, e": -0.74, "host atoms' median Bader charges, e": {"Zr": 1.44}}, "search": {"starts": 5, "of which ended in this form": 1, "next lowest ends, in r²SCAN": [{"eV higher, in the large cell": 0.03, "nearest atoms": {"Zr": 3, "Si": 7}, "shortest distance, Å": 2.6}, {"eV higher, in the large cell": 0.16, "nearest atoms": {"Zr": 3, "Si": 6}, "shortest distance, Å": 2.73}, {"eV higher, in the large cell": 0.35, "nearest atoms": {"Si": 3}, "shortest distance, Å": 2.15}]}, "doubts": ["Some of these results are doubtful; see the notes after them."], "notes_on_the_results": {"doubts": ["A host atom has moved 2.90 Å from its site, so the method is less reliable for it.", "Another form lies within 0.04 eV, and may be the real one."]}}], "where it sits": {"about": "Each place's energy over the lowest one's, in eV, with any host atom that it replaces returned to the crystal. Vibrations are left out, and this doesn't say how much dissolves. Those of the lower pairs that have a displaced host atom are left out of all this, and can be the lowest near a bound. The energies depend on the host's chemical potentials, and are given at the two outer bounds, where one of its own point defects costs nothing. A compound that forms a second phase first can stop an eV or more short of either. A functional is left out if those defects lack it, or if in it they would form by themselves. A place that is lowest at both bounds is lowest at any composition, and otherwise these don't settle it.", "at the bound that is rich in Zr": {"begun between the sites, with a host atom displaced": {"r²SCAN": 3.5, "PBEsol": 3.62, "RPBE": 3.37}, "bound to a vacancy on the Zr site": {"r²SCAN": 4.74, "PBEsol": 5.26, "RPBE": 4.48}, "on the Si site 4c (number 1)": {"r²SCAN": 0.13, "PBEsol": 0.03, "RPBE": 0.17}, "on the Si site 4c (number 2)": {"r²SCAN": 0.0, "PBEsol": 0.0, "RPBE": 0.0}}, "at the bound that is rich in Si": {"begun between the sites, with a host atom displaced": {"r²SCAN": 1.94, "PBEsol": 2.01, "RPBE": 1.9}, "bound to a vacancy on the Zr site": {"r²SCAN": 0.04, "PBEsol": 0.0, "RPBE": 0.04}, "on the Si site 4c (number 1)": {"r²SCAN": 0.13, "PBEsol": 0.24, "RPBE": 0.17}, "on the Si site 4c (number 2)": {"r²SCAN": 0.0, "PBEsol": 0.21, "RPBE": 0.0}}, "halfway between those": {"begun between the sites, with a host atom displaced": {"r²SCAN": 2.72, "PBEsol": 2.71, "RPBE": 2.64}, "bound to a vacancy on the Zr site": {"r²SCAN": 2.39, "PBEsol": 2.53, "RPBE": 2.26}, "on the Si site 4c (number 1)": {"r²SCAN": 0.13, "PBEsol": 0.03, "RPBE": 0.17}, "on the Si site 4c (number 2)": {"r²SCAN": 0.0, "PBEsol": 0.0, "RPBE": 0.0}}}, "series": ["The resistivity of Cl between the sites in conductors for wiring", "The resistivity of foreign atoms between the sites of ZrSi2", "The resistivity of Cl in place of an atom in conductors for wiring", "The resistivity of foreign atoms on the Zr site of ZrSi2", "The resistivity of foreign atoms on the Si site 4c (number 1) of ZrSi2", "The resistivity of foreign atoms on the Si site 4c (number 2) of ZrSi2", "The resistivity of Cl paired with a vacancy or a displaced atom in conductors for wiring"], "structures, in r²SCAN": {"crystal": {"primitive vectors, Å": [[0.0, 0.0, -3.6654], [-3.6887, 0.0, 0.0], [-1.8443, 7.4354, 0.0]], "atoms, Å": ["Zr -3.6887 1.575 -0.9164", "Zr -1.8443 5.8604 -2.7491", "Si -1.8443 0.7683 -2.7491", "Si -3.6887 6.6671 -0.9164", "Si -1.8443 3.7137 -0.9164", "Si -3.6887 3.7217 -2.7491"], "supercell, in primitive vectors": [[-3, 3, 0], [3, 3, 0], [-3, 1, -2]]}, "Cl begun between the sites, with a host atom displaced": {"place in the crystal, Å": [-1.615, 3.12, -0.916], "nearest atoms, from there": ["Cl 0 0 0", "Zr 1.793 -1.659 0", "Zr -2.147 -1.442 0", "Si -2.093 1.528 0", "Si 1.791 0.596 -1.969", "Si 1.791 0.596 1.969", "Si -0.214 -2.404 -1.834", "Si -0.214 -2.404 1.834", "Si -2.125 0.611 -2.123", "Si -2.125 0.611 2.123", "Zr -0.283 2.779 -1.863", "Zr -0.283 2.779 1.863", "Si 3.451 0.579 0", "Si -0.185 0.591 -3.651", "Si -0.185 0.591 3.651", "Si 1.582 3.495 0", "Si -0.221 -3.898 0", "Si -4.243 0.584 0", "Zr 1.637 -1.564 -3.664", "Zr 1.637 -1.564 3.664", "Si -2.095 3.83 0", "Zr -2.062 -1.567 -3.677", "Zr -2.062 -1.567 3.677", "Si 3.518 -2.406 -1.846", "Si 3.518 -2.406 1.846", "Zr 3.48 2.747 -1.831", "Zr 3.48 2.747 1.831"]}, "Cl bound to a vacancy on the Zr site": {"place in the crystal, Å": [-3.689, 1.575, -0.916], "nearest atoms, from there": ["Cl 1.069 0.694 0", "Si -1.704 -0.675 1.777", "Si -1.704 -0.675 -1.777", "Si -1.799 2.122 0", "Si 1.815 -0.972 -1.876", "Si 1.815 -0.972 1.876", "Si -1.789 -2.232 0", "Si -0.138 2.192 -1.988", "Si -0.138 2.192 1.988", "Si 1.866 -2.414 0", "Si 2.232 2.507 0", "Zr 0.008 -3.161 -1.845", "Zr 0.008 -3.161 1.845", "Zr -3.668 0.013 0", "Zr 3.675 -0.006 0", "Zr 0.01 0 -3.709", "Zr 0.01 0 3.709", "Si 1.841 2.138 -3.673", "Si 1.841 2.138 3.673", "Si -3.697 2.16 1.825", "Si -3.697 2.16 -1.825", "Si -1.845 -2.272 -3.629", "Si -1.845 -2.272 3.629", "Si 3.714 2.142 -1.887", "Si 3.714 2.142 1.887", "Si -1.872 2.164 3.71", "Si -1.872 2.164 -3.71"]}, "Cl on the Si site 4c (number 1)": {"place in the crystal, Å": [-1.844, 0.768, -2.749], "nearest atoms, from there": ["Cl 0 0.477 0", "Si 0 -1.725 1.877", "Si 0 -1.725 -1.877", "Zr 1.832 0.863 -1.841", "Zr -1.832 0.863 -1.841", "Zr -1.832 0.863 1.841", "Zr 1.832 0.863 1.841", "Zr 1.85 -2.399 0", "Zr -1.85 -2.399 0", "Si 0 3.021 -1.866", "Si 0 3.021 1.866", "Si -1.868 3.023 0", "Si 1.868 3.023 0", "Si 0 -0.087 -3.621", "Si 0 -0.087 3.621", "Si -3.643 -0.008 0", "Si 3.643 -0.008 0", "Si 3.676 -1.549 1.833", "Si -3.676 -1.549 1.833", "Si 3.676 -1.549 -1.833", "Si -3.676 -1.549 -1.833", "Si 0 -4.518 0", "Zr 1.845 -2.369 3.691", "Zr 1.845 -2.369 -3.691", "Zr -1.845 -2.369 -3.691", "Zr -1.845 -2.369 3.691"]}, "Cl on the Si site 4c (number 2)": {"place in the crystal, Å": [-1.844, 3.714, -0.916], "nearest atoms, from there": ["Cl 0 0.014 0", "Si -2.004 0.003 -1.972", "Si 2.004 0.003 -1.972", "Si 2.004 0.003 1.972", "Si -2.004 0.003 1.972", "Zr 0 2.117 -1.87", "Zr 0 2.117 1.87", "Zr -1.904 -2.124 0", "Zr 1.904 -2.124 0", "Si 0 -2.933 -1.828", "Si 0 -2.933 1.828", "Si -1.833 2.935 0", "Si 1.833 2.935 0", "Si 0 -0.017 -3.646", "Si 0 -0.017 3.646", "Si -3.672 0.008 0", "Si 3.672 0.008 0", "Si 0 -4.464 0", "Zr 1.852 -2.152 -3.682", "Zr -1.852 -2.152 -3.682", "Zr 1.852 -2.152 3.682", "Zr -1.852 -2.152 3.682", "Zr -3.709 2.158 1.836", "Zr -3.709 2.158 -1.836", "Zr 3.709 2.158 -1.836", "Zr 3.709 2.158 1.836"]}, "Cl on one of Si's sites, near Si on the Zr site": {"place of the site that lost its atom, Å": [-3.689, 1.575, -0.916], "nearest atoms, from there": ["Si 0 0.52 0.568", "Si 1.723 -0.762 -1.752", "Si -1.723 -0.762 -1.752", "Si -1.785 -0.813 1.762", "Si 1.785 -0.813 1.762", "Si 1.98 2.133 0.133", "Si -1.98 2.133 0.133", "Si 1.834 -2.345 -0.015", "Si -1.834 -2.345 -0.015", "Cl 0 2.308 -1.957", "Si 0 2.33 2.034", "Zr 0 0.034 3.633", "Zr 0 -3.168 -1.844", "Zr 0 -3.194 1.848", "Zr 0 0.048 -3.691", "Zr -3.729 -0.02 -0.003", "Zr 3.729 -0.02 -0.003", "Si -3.665 2.131 -1.826", "Si 3.665 2.131 -1.826", "Si -3.71 2.142 1.845", "Si 3.71 2.142 1.845", "Si 1.845 -2.282 -3.631", "Si -1.845 -2.282 -3.631", "Si -1.878 2.158 3.711", "Si 1.878 2.158 3.711", "Si 1.842 -2.321 3.639", "Si -1.842 -2.321 3.639", "Si 2.008 2.14 -3.824", "Si -2.008 2.14 -3.824", "Zr 1.882 4.262 -1.835", "Zr -1.882 4.262 -1.835", "Si 0 5.122 -3.678"]}}, "run_times": ["r²SCAN relaxation of the perfect crystal in our DFT code (6 atoms): 23 s on 8 vCPUs (AMD EPYC).", "r²SCAN relaxations from several starts, without symmetry, in our DFT code, 8 runs (72 to 73 atoms): 235 to 1,067 s each on 16 vCPUs (AMD EPYC, AMD EPYC 9R45, Intel Xeon 6975P-C).", "r²SCAN relaxation in our DFT code, 8 runs (216 to 217 atoms): 278 to 1,170 s each on 16 vCPUs (AMD EPYC, Intel Xeon, Intel Xeon 6975P-C).", "r²SCAN search for lower electronic states in our DFT code, 5 runs (72 to 73 atoms): 410 to 799 s each on 16 vCPUs (AMD EPYC, AMD EPYC 9755, Intel Xeon).", "PBEsol stresses of the perfect crystal, for its volume, in our DFT code (6 atoms): 41 s on 8 vCPUs (AMD EPYC).", "PBEsol search for lower electronic states in our DFT code, 5 runs (72 to 73 atoms): 148 to 277 s each on 16 vCPUs (AMD EPYC, AMD EPYC 9R45, Intel Xeon).", "RPBE stresses of the perfect crystal, for its volume, in our DFT code (6 atoms): 40 s on 8 vCPUs (AMD EPYC).", "RPBE search for lower electronic states in our DFT code, 5 runs (72 to 73 atoms): 146 to 576 s each on 16 vCPUs (AMD EPYC, Intel Xeon).", "r²SCAN residual resistivity in our DFT code, in which at least one calculation stopped for want of memory: 346 s on 16 vCPUs (AMD EPYC 9R45).", "r²SCAN residual resistivity in our DFT code (217 atoms): 25 s on one H100.", "PBEsol residual resistivity in our DFT code, in which at least one calculation stopped for want of memory, 3 runs: 193 to 248 s each on 16 vCPUs (AMD EPYC).", "PBEsol residual resistivity in our DFT code, 3 runs (216 to 217 atoms): 25 to 33 s each on one H100.", "RPBE residual resistivity in our DFT code, in which at least one calculation stopped for want of memory, 3 runs: 200 to 581 s each on 16 vCPUs (AMD EPYC, Intel Xeon, Intel Xeon 6975P-C).", "RPBE residual resistivity in our DFT code, 3 runs (216 to 217 atoms): 22 to 32 s each on one H100.", "LAK stresses of the perfect crystal, for its volume, in our DFT code (6 atoms): 53 s on 8 vCPUs (AMD EPYC).", "LAK residual resistivity in our DFT code, 3 runs (216 to 217 atoms): 331 to 743 s each on 16 vCPUs (AMD EPYC, Intel Xeon).", "r²SCAN residual resistivity in our DFT code, 12 runs (72 to 216 atoms): 80 to 1,862 s each on 16 vCPUs (AMD EPYC, Intel Xeon, Intel Xeon 6975P-C).", "r²SCAN single point on the perfect supercell in our DFT code, 2 runs (72 to 216 atoms): 11 to 47 s each on 16 vCPUs (AMD EPYC).", "PBEsol single point on the perfect supercell in our DFT code (216 atoms): 28 s on 16 vCPUs (AMD EPYC).", "RPBE single point on the perfect supercell in our DFT code (216 atoms): 35 s on 16 vCPUs (AMD EPYC).", "r²SCAN stresses of the perfect crystal, for its volume, in our DFT code (6 atoms): 48 s on 8 vCPUs (AMD EPYC).", "LAK residual resistivity in our DFT code, in which at least one calculation stopped for want of memory, 2 runs: 359 to 528 s each on 16 vCPUs (Intel Xeon).", "LAK residual resistivity in our DFT code, 2 runs (216 atoms): 29 to 39 s each on one H100.", "PBEsol residual resistivity in our DFT code, 2 runs (216 atoms): 472 to 516 s each on 16 vCPUs (Intel Xeon, Intel Xeon 6975P-C).", "RPBE residual resistivity in our DFT code, 2 runs (216 atoms): 510 to 1,326 s each on 16 vCPUs (Intel Xeon).", "r²SCAN relaxation in our DFT code, in which at least one calculation stopped for want of memory: 726 s on 16 vCPUs (AMD EPYC).", "r²SCAN relaxation in our DFT code (216 atoms): 28 s on one H100."]}